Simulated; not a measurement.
{"formula": "Sr5AuZn4", "space_group": "P4/mmm", "property": "Mössbauer parameters", "of": {"nucleus": "197Au"}, "method": {"name": "r²SCAN", "program": "dft", "known_error": "Those of linear gold(I) were 11 to 38% too small, and those of square-planar gold(III) up to 1.9 mm/s off, most of all where the measured one is near zero."}, "notes": ["Spin–orbit coupling is left out, which can move the gradients at and beside Au. In our tests it moved some heavy elements' by next to nothing, and Bi's in Bi₂Se₃ by over half.", "The line was fitted to shifts from −1.47 to +2.45 mm/s, so one outside that range may be further off."], "structure": {"cell": {"a": 3.865, "c": 19.359}, "sites": [["Sr", "1a", 0, 0, 0], ["Sr", "2g", 0, 0, 0.201], ["Sr", "2g", 0, 0, 0.4033], ["Au", "1d", 0.5, 0.5, 0.5], ["Zn", "2h", 0.5, 0.5, 0.101], ["Zn", "2h", 0.5, 0.5, 0.3]], "relaxed_in": "r²SCAN", "starting_structure": "a calculated one from the Alexandria database"}, "values": {"sites": {"Au": {"isomer_shift_mm_per_s": null, "quadrupole_splitting_mm_per_s": -0.61, "Vzz_1e21_V_per_m2": -5.79, "asymmetry": 0, "Vzz_axis": "along c"}}}, "ground_state": {"method": "r²SCAN", "program": "dft", "energy_above_hull_meV_per_atom": 51, "magnetic_order": "none"}, "notes_on_the_results": {"notes": ["The parameters are for atoms at rest. Velocities are for the γ ray of 77.3 keV. The splitting has the sign of eQVzz, for the ground level's tabulated quadrupole moment Q of +547 mb (Stone, IAEA, INDC(NDS)-0833, 2021).", "At Au the isomer shift comes out as +6.78 mm/s.", "By Löwdin's projections in the DFT code, Au's d orbitals hold 9.72 electrons, and dxy + dx²−y² − (dxz + dyz)/2 − dz² is 0.00, with z along the axis of Vzz. These counts move charge from anions to cations, so they compare only between sites with like neighbours, and to about 0.03 electron. A positive imbalance makes Vzz more positive, but uneven p orbitals, which aren't counted, often outweigh it.", "The isomer shift is against a source in Pt, from the density at the nucleus by a straight line that is fitted to the measured shifts of 12 sites. It misses those by nearly a fifth of their range, so the shift isn't given as a value."]}, "run_times": {"this_property": ["r²SCAN single point with electric field gradients (10 atoms, 1,350 k-points): 62 s on 4 vCPUs (Intel Xeon).", "r²SCAN single point with electric field gradients on a coarser k-mesh as a check (10 atoms, 676 k-points): 44 s on 4 vCPUs (Intel Xeon).", "r²SCAN single point (10 atoms, 324 k-points): 16 s on 4 vCPUs (AMD EPYC).", "Together these used 8.1 vCPU-minutes."]}}